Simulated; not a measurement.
{"formula": "RbTmS2", "space_group": "R-3m", "property": "band gap", "method": {"name": "HSE06, without phonons or spin–orbit coupling", "program": "our DFT code", "known_error": "In our tests on six semiconductors with 4f electrons in the core, HSE06's gap was narrower than the measured one, mostly an edge of absorption, by 0.35 eV on average and by up to 0.6."}, "notes": ["HSE06's band edges were sought on its k-mesh, at points where the ground state's bands lie at or near their edges, and where its own levels pointed to a narrower gap. So a place that symmetry doesn't fix is usually taken from those bands, and is only rough.", "Real 4f levels can lie within the gap, and absorb light below it.", "Coordinates of k are in the reciprocal axes of the conventional cell.", "The remaining notes are on the crystal's structure and ground state.", "Tm is calculated as trivalent, with its 4f electrons held in the core, so their moment and levels are left out. Its PAW file is pslibrary's, regenerated with an added f projector that was set by agreement with VASP."], "structure": {"cell": {"a": 3.978, "c": 22.794}, "sites": [["Rb", "3a", 0, 0, 0], ["Tm", "3b", 0, 0, 0.5], ["S", "6c", 0, 0, 0.2304]], "relaxed_in": "r²SCAN+rVV10", "starting_structure": "a measured one from the Crystallography Open Database"}, "values": {"band_gap_eV": 3.24, "gap_type": "indirect", "valence_top_at": "Γ", "conduction_bottom_at": "zone-boundary point k = (0, 0.5, 1)", "least_direct_gap_eV": 4.07, "least_direct_gap_at": "near k = (0, 0.38, 1.44)"}, "ground_state": {"method": "r²SCAN+rVV10", "program": "our DFT code", "energy_above_hull_meV_per_atom": 0, "band_gap_eV": 2.65, "magnetic_order_without_4f_moments": "none"}, "run_times": {"this_property": ["Our DFT code, HSE06 single point with band energies (4 atoms, 100 k-points, bands at 2 k-points): 89 s on 16 vCPUs (AMD EPYC)."]}}